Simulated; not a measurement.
{"formula": "C8H12MnN2O4S", "space_group": "Pmc2_1", "property": "orbital make-up of the electronic states", "method": {"name": "r²SCAN+rVV10, with Löwdin's projections of the states", "program": "our DFT code", "known_error": "In our tests on 61 crystals, our DFT code and VASP agreed within 0.05 eV on a centre and 1 point on a share nine times in ten, but another choice of orbitals often changes a share by 10 to 60% of itself, and typically moves a centre by 0.1 eV, or by 0.3 for an early metal's d and 0.7 for a metal's p."}, "notes": ["Our DFT code projects the states on free atoms' orbitals, made orthogonal by Löwdin's method, and our own script averages over energy, so counts and shares are approximate.", "A shell's centre is the mean energy of the middle 80% of its filled states, over all its element's atoms, and its marks are the means around their 10% and 90% points. Its count includes its share of the bonds, so a formally empty shell has one too.", "What a shell has below the lowest energy that is counted, as in the 2s bands of N, O and F, is left out, so its count can be short.", "Energies are from the valence-band top, and states are counted down to −12 eV. A shell may have gaps between its marks, so its centre is a mean and needn't be a level. Weight in a distant band can pull a mark far out, and the centre too.", "The shares of the highest filled and the lowest empty state are means over any states that are degenerate with them. Those within 0.3 eV can differ, since a flatter band nearby can outweigh that state.", "The rest of the states lies in shells that aren't named, such as most elements' outer s, or in no orbital, as between the atoms. Most metals' empty p shells aren't projected on, so their neighbours' counts and shares take in part of that weight.", "The remaining notes are on the crystal's structure and ground state.", "Without a U, the gap in r²SCAN+rVV10 of a compound with moments on an open d shell can be several times too narrow.", "r²SCAN+rVV10 can choose the wrong magnetic order, or give one to a crystal that really has none."], "structure": {"cell": {"a": 10.991, "b": 4.852, "c": 9.663}, "sites": [["N", "4c", 0.3374, 0.0652, 0], ["H", "2a", 0, 0.1215, 0.3566], ["H", "2a", 0, 0.3897, 0.7108], ["H", "4c", 0.1951, 0.4271, 0.1248], ["H", "4c", 0.2122, 0.1989, 0.4053], ["H", "4c", 0.2405, 0.111, 0.8181], ["H", "4c", 0.326, -0.0134, 0.6012], ["H", "4c", 0.3607, 0.2685, 0.0009], ["Mn", "2b", 0.5, 0.1445, 0.4194], ["C", "2a", 0, 0.0424, 0.9333], ["C", "2a", 0, 0.451, 0.1319], ["C", "4c", 0.1107, 0.143, 0.9818], ["C", "4c", 0.1102, 0.349, 0.0825], ["C", "4c", 0.2253, 0.0223, 0.9209], ["O", "2b", 0.5, 0.1188, 0.7422], ["O", "2b", 0.5, 0.4709, 0.5696], ["O", "4c", 0.3911, 0.4503, 0.2855], ["S", "2b", 0.5, 0.4218, 0.7218]], "relaxed_in": "r²SCAN+rVV10", "starting_structure": "a measured one from the Crystallography Open Database"}, "values": {"filled_shells": {"N 2p": {"electrons_per_atom": 4.0, "centre_eV": -6.14, "lower_mark_eV": -9.0, "upper_mark_eV": -2.6}, "H 1s": {"electrons_per_atom": 0.6, "centre_eV": -6.52, "lower_mark_eV": -9.6, "upper_mark_eV": -3.8}, "Mn 3d": {"electrons_per_atom": 5.2, "centre_eV": -1.76, "lower_mark_eV": -4.5, "upper_mark_eV": -0.1}, "C 2p": {"electrons_per_atom": 2.8, "centre_eV": -5.62, "lower_mark_eV": -9.6, "upper_mark_eV": -1.9}, "O 2p": {"electrons_per_atom": 4.9, "centre_eV": -4.86, "lower_mark_eV": -8.6, "upper_mark_eV": -2.4}, "S 3p": {"electrons_per_atom": 1.2, "centre_eV": -8.05, "lower_mark_eV": -8.7, "upper_mark_eV": -5.8}}, "shares_within_0.3_eV_of_the_valence_band_top_percent": {"Mn 3d": 62, "O 2p": 17, "N 2p": 14, "C 2p": 2, "S 3p": 1, "the rest": 5}, "shares_within_0.3_eV_of_the_conduction_band_bottom_percent": {"C 2p": 82, "H 1s": 7, "Mn 3d": 1, "N 2p": 1, "the rest": 10}, "shares_of_the_highest_filled_state_percent": {"Mn 3d": 62, "O 2p": 24, "N 2p": 8, "C 2p": 1, "the rest": 5}, "shares_of_the_lowest_empty_state_percent": {"C 2p": 80, "H 1s": 7, "N 2p": 1, "Mn 3d": 1, "the rest": 12}}, "ground_state": {"method": "r²SCAN+rVV10", "program": "our DFT code", "energy_above_hull_meV_per_atom": 146, "magnetic_order": "antiferromagnetic"}, "run_times": {"this_property": ["Our DFT code, r²SCAN+rVV10 single point with density of states (112 atoms, 3×3×3 k-mesh, 294-point k-mesh for the density of states, spin-polarised): 12 min on 16 vCPUs (AMD EPYC)."]}}